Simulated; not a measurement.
{"formula": "Ca2AuGa2", "space_group": "C2/m", "property": "electric field gradients and quadrupole couplings", "method": {"name": "r²SCAN", "program": "dft", "known_error": "These runs use's own PAW data, which differ from the ground state's."}, "notes": ["The gradients are for atoms at rest. Vzz is the tensor's principal value of largest size. A coupling is the size of eQVzz/h, for the isotope's tabulated quadrupole moment Q (Stone, IAEA, INDC(NDS)-0833, 2021). A site's number counts its element's sites in the structure's order.", "Spin–orbit coupling is left out, which can move the gradients at and beside Au. In our tests it moved some heavy elements' by next to nothing, and Bi's in Bi₂Se₃ by over half."], "caution": "Some of these results are doubtful; see the notes after them.", "structure": {"cell": {"a": 10.651, "b": 4.523, "c": 10.933, "beta": 117.99}, "sites": [["Ca", "4i", 0.0136, 0, 0.331], ["Ca", "4i", 0.1941, 0, 0.1127], ["Au", "4i", 0.2731, 0, 0.6566], ["Ga", "4i", 0.3582, 0, 0.4418], ["Ga", "4i", 0.4865, 0, 0.1094]], "relaxed_in": "r²SCAN", "starting_structure": "a calculated one from the Alexandria database"}, "values": {"sites": {"Ca1": {"Vzz_1e21_V_per_m2": 0.92, "asymmetry": 0.42, "isotope": "43Ca", "quadrupole_coupling_size_MHz": 0.91, "highest_NQR_line_MHz": 0.191}, "Ca2": {"Vzz_1e21_V_per_m2": -0.5, "asymmetry": 0.09, "isotope": "43Ca", "quadrupole_coupling_size_MHz": 0.493, "highest_NQR_line_MHz": 0.106}, "Au": {"Vzz_1e21_V_per_m2": 19.1, "asymmetry": 0.39, "Vzz_axis": "towards a neighbouring Ga", "isotope": "197Au", "quadrupole_coupling_size_MHz": 252, "highest_NQR_line_MHz": 129}, "Ga1": {"Vzz_1e21_V_per_m2": 6.34, "asymmetry": 0.62, "isotope": "69Ga", "quadrupole_coupling_size_MHz": 26.2, "highest_NQR_line_MHz": 13.9}, "Ga2": {"Vzz_1e21_V_per_m2": -3.36, "asymmetry": 0.34, "isotope": "69Ga", "quadrupole_coupling_size_MHz": 13.9, "highest_NQR_line_MHz": 7.08}}}, "ground_state": {"method": "r²SCAN", "program": "dft", "energy_above_hull_meV_per_atom": 46, "magnetic_order": "none"}, "notes_on_the_results": {"notes": ["By Löwdin's projections in the DFT code, Au's d orbitals hold 9.58 electrons, and dxy + dx²−y² − (dxz + dyz)/2 − dz² is −0.03, with z along the axis of Vzz. These counts move charge from anions to cations, so they compare only between sites with like neighbours, and to about 0.03 electron. A positive imbalance makes Vzz more positive, but uneven p orbitals, which aren't counted, often outweigh it.", "The gradient at Au is less sure than the known error says. Those of linear gold(I) were 11 to 38% too small, and those of square-planar gold(III) up to 1.9 mm/s off, most of all where the measured one is near zero.", "At Ca1, Ca2, Ga1 and Ga2, a coarser mesh of k-points may change the gradient by up to a quarter, or by 0.04 × 10²¹ V/m² where it is small."]}, "run_times": {"this_property": ["r²SCAN single point with electric field gradients (10 atoms, 1,920 k-points): 59 s on 16 vCPUs (Intel Xeon).", "r²SCAN single point with electric field gradients on a coarser k-mesh as a check (10 atoms, 960 k-points): 87 s on 4 vCPUs (Intel Xeon).", "r²SCAN single point (10 atoms, 450 k-points): 18 s on 16 vCPUs (AMD EPYC).", "Together these used 26 vCPU-minutes."]}}